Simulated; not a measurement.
{"formula": "AgPdSnS4", "space_group": "Imma", "property": "orbital make-up of the electronic states", "method": {"name": "r²SCAN, with Löwdin's projections of the states", "program": "our DFT code", "known_error": "In our tests on 61 crystals, our DFT code and VASP agreed within 0.05 eV on a centre and 1 point on a share nine times in ten, but another choice of orbitals often changes a share by 10 to 60% of itself, and typically moves a centre by 0.1 eV, or by 0.3 for an early metal's d and 0.7 for a metal's p."}, "notes": ["Our DFT code projects the states on free atoms' orbitals, made orthogonal by Löwdin's method, and our own script averages over energy, so counts and shares are approximate.", "A shell's centre is the mean energy of the middle 80% of its filled states, over all its element's atoms, and its marks are the means around their 10% and 90% points. Its count includes its share of the bonds, so a formally empty shell has one too.", "Energies are from the Fermi level, and states are counted down to −12 eV, or −17 for Sn 5s, Sn 5p and S 3p. A shell may have gaps between its marks, so its centre is a mean and needn't be a level. Weight in a distant band can pull a mark far out, and the centre too.", "Densities of states are of both spins, and are converged to about 5%, except beside narrow peaks and in dips. Those at the Fermi level are averaged over about 0.1 eV, so beside a steep edge they take in its tail.", "The rest of the states lies in shells that aren't named, such as most elements' outer s, or in no orbital, as between the atoms. Most metals' empty p shells aren't projected on, so their neighbours' counts and shares take in part of that weight.", "These states are calculated without spin–orbit coupling, which would split Sn 5p."], "caution": "The crystal's structure or ground state is in some doubt; see the notes after the results.", "values": {"filled_shells": {"Ag 4d": {"electrons_per_atom": 9.7, "centre_eV": -4.14, "lower_mark_eV": -5.6, "upper_mark_eV": -2.2}, "Pd 4d": {"electrons_per_atom": 8.7, "centre_eV": -4.02, "lower_mark_eV": -5.9, "upper_mark_eV": -2.1}, "Sn 5s": {"electrons_per_atom": 1.2, "centre_eV": -8.76, "lower_mark_eV": -14.9, "upper_mark_eV": -4.6}, "Sn 5p": {"electrons_per_atom": 1.9, "centre_eV": null, "lower_mark_eV": null, "upper_mark_eV": -2.7}, "S 3p": {"electrons_per_atom": 4.6, "centre_eV": -3.89, "lower_mark_eV": -6.5, "upper_mark_eV": -1.4}}, "states_at_the_fermi_level_per_eV_per_atom": 0.26, "mean_states_per_eV_per_atom_in_ranges_from_the_fermi_level": {"−1.5 to 0 eV": 0.3, "−0.3 to 0 eV": 0.25, "0 to 0.3 eV": 0.37, "0 to 1.5 eV": 0.4}, "shares_at_the_fermi_level_percent": {"S 3p": 53, "Pd 4d": 32, "Ag 4d": 3, "Sn 5p": 2, "the rest": 10}, "states_at_the_fermi_level_per_eV_per_atom_of_its_element": {"Ag 4d": 0.057, "Pd 4d": 0.58, "Sn 5s": 0.003, "Sn 5p": 0.038, "S 3p": 0.24}}, "structure": {"cell": {"a": 7.5, "b": 7.561, "c": 10.278}, "sites": [["Ag", "4e", 0, 0.25, 0.6409], ["Pd", "4c", 0.25, 0.25, 0.25], ["Sn", "4a", 0, 0, 0], ["S", "8h", 0, 0.0344, 0.245], ["S", "8i", 0.2367, 0.25, 0.0143]], "relaxed_in": "r²SCAN", "starting_structure": "a calculated one from the Alexandria database"}, "ground_state": {"method": "r²SCAN", "program": "our DFT code", "energy_above_hull_meV_per_atom": 19, "magnetic_order": "antiferromagnetic", "kind_of_order_is_decided_in_this_method": false}, "notes_on_the_results": {"notes": ["Part of Sn 5p lies far down, among the s bands, which pull its lower mark down to −14.2 eV, and can pull its centre too, which comes out at −7.17 eV, so neither is given as a value.", "Within 1.5 eV of the Fermi level the density of states, per eV and atom and averaged over about 0.1 eV, is highest (0.79) at −1.35 eV. Unaveraged, it is under 0.002, as in a gap or a very light band, from about −0.99 to −0.69 eV.", "The remaining notes are on the crystal's structure and ground state.", "The magnetic order is undecided, since the lowest states are too close to rank with confidence. Only some starts reach its moments, and DFT often gives such a metal moments that the real one lacks, so this one's may not be real."]}, "run_times": {"this_property": ["Our DFT code, r²SCAN single point with density of states (28 atoms, 108 k-points, 726-point k-mesh for the density of states, spin-polarised): 2.8 min on 16 vCPUs (AMD EPYC)."]}}